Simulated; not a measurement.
{"formula": "MnVAsO6", "space_group": "P-31c", "property": "orbital make-up of the electronic states", "method": {"name": "r²SCAN+U (U = 1.7 eV on Mn and 1 eV on V), with Löwdin's projections of the states", "program": "our DFT code", "known_error": "In our tests on eleven compounds of Cr to Ni, VASP's U, which acts on other orbitals than our DFT code's, gave the d states 1 to 9 points more of the valence edge, in one made the lowest empty state another band's, and moved the d states' centre up by up to 0.4 eV and the anion's p down by up to 0.6 in the five where those were compared, while another choice of orbitals often changes a share by 10 to 60% of itself."}, "notes": ["Our DFT code projects the states on free atoms' orbitals, made orthogonal by Löwdin's method, and our own script averages over energy, so counts and shares are approximate.", "A shell's centre is the mean energy of the middle 80% of its filled states, over all its element's atoms, and its marks are the means around their 10% and 90% points. Its count includes its share of the bonds, so a formally empty shell has one too.", "What a shell has below the lowest energy that is counted, as in the 2s bands of N, O and F, is left out, so its count can be short.", "Energies are from the valence-band top, and states are counted down to −12 eV, or −17 for As 4s. A shell may have gaps between its marks, so its centre is a mean and needn't be a level. Weight in a distant band can pull a mark far out, and the centre too.", "The U lowers the filled states of the shell that it acts on and raises the empty ones, so these figures depend on its size.", "The shares of the highest filled and the lowest empty state are means over any states that are degenerate with them. Those within 0.3 eV can differ, since a flatter band nearby can outweigh that state.", "The rest of the states lies in shells that aren't named, such as most elements' outer s, or in no orbital, as between the atoms. Most metals' empty p shells aren't projected on, so their neighbours' counts and shares take in part of that weight.", "The remaining notes are on the crystal's structure and ground state.", "In our tests on oxides of divalent Mn or Ni, the gap in r²SCAN with a U was mostly too narrow, by up to 1.8 eV.", "r²SCAN+U can choose the wrong magnetic order, or give one to a crystal that really has none."], "caution": "The crystal's structure or ground state is in some doubt; see the notes after the results.", "structure": {"cell": {"a": 4.869, "c": 9.195}, "sites": [["Mn", "2b", 0, 0, 0], ["V", "2c", "1/3", "2/3", 0.25], ["As", "2d", "2/3", "1/3", 0.25], ["O", "12i", 0.0073, 0.371, 0.6395]], "relaxed_in": "r²SCAN+U (U = 1.7 eV on Mn and 1 eV on V)", "starting_structure": "a calculated one from the Alexandria database"}, "values": {"filled_shells": {"Mn 3d": {"electrons_per_atom": 5.1, "centre_eV": -2.56, "lower_mark_eV": -4.9, "upper_mark_eV": -0.6}, "V 3d": {"electrons_per_atom": 2.8, "centre_eV": -4.65, "lower_mark_eV": -7.1, "upper_mark_eV": -2.1}, "As 4s": {"electrons_per_atom": 0.6, "centre_eV": -10.33, "lower_mark_eV": -10.6, "upper_mark_eV": -7.9}, "As 4p": {"electrons_per_atom": 1.1, "centre_eV": -6.76, "lower_mark_eV": -7.3, "upper_mark_eV": -4.3}, "O 2p": {"electrons_per_atom": 4.9, "centre_eV": -3.95, "lower_mark_eV": -7.1, "upper_mark_eV": -1.8}}, "shares_within_0.3_eV_of_the_valence_band_top_percent": {"Mn 3d": 46, "O 2p": 46, "V 3d": 3, "the rest": 4}, "shares_within_0.3_eV_of_the_conduction_band_bottom_percent": {"V 3d": 72, "O 2p": 18, "As 4s": 5, "Mn 3d": 1, "the rest": 4}, "shares_of_the_highest_filled_state_percent": {"O 2p": 50, "Mn 3d": 45, "V 3d": 1, "the rest": 4}, "shares_of_the_lowest_empty_state_percent": {"V 3d": 73, "O 2p": 14, "As 4s": 7, "the rest": 5}, "other_spins_edge_below_the_valence_band_top_eV": 1.46, "other_spins_edge_above_the_conduction_band_bottom_eV": 0.2, "top_and_bottom_have_opposite_spins": false}, "ground_state": {"method": "r²SCAN+U", "program": "our DFT code", "energy_above_hull_meV_per_atom": 67, "magnetic_order": "ferromagnetic", "kind_of_order_is_decided_in_this_method": false}, "notes_on_the_results": {"notes": ["The remaining notes are on the crystal's structure and ground state.", "The magnetic order is undecided, since the lowest states are too close to rank with confidence.", "The gap depends on the order: in r²SCAN+U and on the same k-points, another state, with opposed spins and no net moment, has a gap that is 0.28 eV wider.", "The electrons with a U may settle in several states, and this is the lowest that a search found in this cell."]}, "run_times": {"this_property": ["Our DFT code, r²SCAN+U single point with density of states (18 atoms, 196 k-points, 1,014-point k-mesh for the density of states, spin-polarised): 35 s on 16 vCPUs (AMD EPYC)."]}}